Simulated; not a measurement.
{"formula": "CaSc3Pd8", "space_group": "R3m", "property": "relaxed structure and formation energy", "method": {"name": "r²SCAN", "program": "dft", "known_error": "On alloys and other crystals with few anions or none in our tests, it missed measured formation enthalpies by 0.05 eV per atom and volumes by 1.5% on average. Its competing phases and elements may have used any of our builds. Put on one zero, their energies agreed within 0.13 meV per atom in nine of ten, but about one magnetic run in fifty ended in another state."}, "notes": ["A learned potential took the relaxation's first steps, and DFT finished it. No distortion of lower symmetry was looked for, except any that an order of spins or orbitals brings, so the crystal may be unstable against one.", "The hull is built from a list of measured and predicted phases of these elements, in the same method. Most of those were relaxed by a learned potential and then loosely by DFT, which in a few left the potential's cell as it was.", "In our tests the cohesive energies of 22 transition metals missed by 0.4 eV per atom on average, and a compound carries its elements' errors in proportion.", "The states at the Fermi level are averaged over about 0.1 eV.", "A label such as Sc1 counts that element's sites, in the structure's order.", "The formation energy is relative to fcc Ca, hcp Sc (ferromagnetic in r²SCAN, unlike the real metal; the moments lower that metal by about 40 meV per Sc atom) and fcc Pd (ferromagnetic in r²SCAN, unlike the real metal; the moments lower that metal by about 10 meV per Pd atom).", "Our list of phases has no other structure of this formula, so none was compared."], "values": {"formation_energy_eV_per_atom": -0.672, "energy_above_hull_meV_per_atom": 192, "cohesive_energy_eV_per_atom": 4.59, "band_gap_eV": 0.0, "states_at_fermi_level_per_eV_per_atom": 0.52, "unenhanced_sommerfeld_coefficient_mJ_per_K2_per_mol_of_atoms": 1.22, "density_g_per_cm3": 8.08, "volume_Å3_per_atom": 17.57, "magnetic_order": "none", "dimensions_of_bonding": 3, "is_polar": true, "nearest_neighbours_Å": {"Pd–Pd": 2.62, "Sc–Pd": 3.02, "Ca–Pd": 3.11}, "neighbours": {"Ca": "12 Pd (3 at 3.11, 6 at 3.13 and 3 at 3.16 Å) and 4 Sc at 3.29 Å", "Sc1": "12 Pd (3 at 3.02, 3 at 3.10 and 6 at 3.11 Å), 3 Sc at 3.22 Å and 1 Ca at 3.29 Å", "Sc2": "12 Pd (3 at 3.03, 3 at 3.10 and 6 at 3.11 Å) and 4 Sc (1 at 3.18 and 3 at 3.22 Å)", "Sc3": "12 Pd (6 at 3.07, 3 at 3.13 and 3 at 3.25 Å), 1 Sc at 3.18 Å and 3 Ca at 3.29 Å", "Pd1": "6 Pd (3 at 2.68 and 3 at 2.69 Å), 3 Ca at 3.11 Å and 3 Sc at 3.13 Å [icosahedron]", "Pd2": "6 Pd at 2.62 Å and 6 Sc at 3.10 Å [icosahedron]", "Pd3": "6 Pd at 2.62 to 2.69 Å, 4 Sc (1 at 3.03, 2 at 3.11 and 1 at 3.25 Å) and 2 Ca at 3.13 Å [icosahedron]", "Pd4": "6 Pd at 2.62 to 2.68 Å, 5 Sc (1 at 3.02, 2 at 3.07 and 2 at 3.11 Å) and 1 Ca at 3.16 Å [icosahedron]"}, "lowest_mixture_of_other_formulas": [{"formula": "Sc2Pd5", "space_group": "Pnma", "share_of_atoms": 0.778, "formation_energy_eV_per_atom": -0.899, "structure_is_by_analogy": true}, {"formula": "CaPd", "space_group": "Cmcm", "share_of_atoms": 0.111, "formation_energy_eV_per_atom": -0.67, "structure_is_by_analogy": true}, {"formula": "CaScPd2", "space_group": "P4/mmm", "share_of_atoms": 0.111, "formation_energy_eV_per_atom": -0.81, "structure_is_from": "Alexandria"}], "energy_above_that_mixture_meV_per_atom": 192}, "structure": {"cell": {"a": 5.302, "c": 25.983}, "sites": [["Ca", "3a", 0, 0, 0], ["Sc", "3a", 0, 0, 0.1266], ["Sc", "3a", 0, 0, 0.498], ["Sc", "3a", 0, 0, 0.6205], ["Pd", "3a", 0, 0, 0.3121], ["Pd", "3a", 0, 0, 0.8122], ["Pd", "9b", 0.1658, 0.8342, 0.3973], ["Pd", "9b", 0.1677, 0.8323, 0.8939]], "relaxed_in": "r²SCAN", "before_relaxation": {"source": "a guess, made by putting other elements into a known structure and scaling its cell", "space_group": "R3m", "cell": {"a": 5.263, "c": 25.807}, "sites": [["Ca", "3a", 0, 0, 0], ["Sc", "3a", 0, 0, 0.1256], ["Sc", "3a", 0, 0, 0.5], ["Sc", "3a", 0, 0, 0.6241], ["Pd", "3a", 0, 0, 0.3124], ["Pd", "3a", 0, 0, 0.8127], ["Pd", "9b", 0.1653, 0.8347, 0.3983], ["Pd", "9b", 0.1684, 0.8316, 0.8939]]}}, "notes_on_the_results": {"notes": ["No lower state came from starting with parallel or opposed spins."]}, "run_times": {"relaxation_and_ground_state": ["The learned potential PET-MAD, first guess at the structure, which DFT may not use (12 atoms): 18 s on 4 vCPUs (AMD EPYC).", "r²SCAN single point, 9 runs (12 atoms): from 23 s (196 k-points, light settings) to 44 s (196 k-points, spin-polarised, light settings) on 4 vCPUs (Intel Xeon), summing to 5.4 min.", "r²SCAN single point, 2 runs (24 atoms, 98 k-points, spin-polarised, light settings): 23 to 31 s each on 16 vCPUs (Intel Xeon).", "r²SCAN relaxation, 2 runs (12 atoms): 10 s (196 k-points, 5 steps) and 14 s (500 k-points, 4 steps) on 16 vCPUs (AMD EPYC).", "r²SCAN single point with band energies (12 atoms, 256 k-points, bands at 150 k-points): 15 s on 16 vCPUs (AMD EPYC).", "Together these used 47 vCPU-minutes."]}}